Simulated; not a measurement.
{"material": "amorphous SiO₂/largely crystalline HfO₂ with an oxide layer of 75% Al and 25% Sr", "family": "dipole layers between amorphous silica and largely crystalline hafnia", "design": {"dopant": "Al", "codopant": "Sr", "share": 25}, "added_cations_1e14_per_cm2": {"Al": 5.44, "Sr": 1.81}, "method": "Learned potentials made this structure. NEP89 quenched the two films, and PET-MAD relaxed them, and then, with every mass set to 25 u, melted the middle of the stack at 5000 K, held it at 3200 K for 4.5 ps, cooled it to 1400 K in 9 ps and then to 100 K, and relaxed it. r²SCAN at 500 eV (PAW, Γ point, dipole correction) then relaxed it for up to 12 steps, towards 0.12 eV/Å. Atoms tagged 0 stayed where the potentials put them, and those tagged 2 moved as one body. The undoped stacks' and crystalline oxides' values were calculated beforehand in the DFT code, with the same PAW files. A threshold shift is the vacuum step of a blank, which is the same stack with a layer of HfO₂, less this stack's.", "check_against_measurements": "This method missed its check: for six elements, differences between mean shifts were 0.32 V off, where 0.25 was allowed and predicting no change gives 0.44. That supports a large change's direction, and not its size. The other quantities are unchecked. Measured with Al alone, in other stacks: +40 mV for each 10¹⁴/cm² (Suarez-Segovia et al., IEEE Electron Device Letters), and +0.12 V for 0.56 nm of its oxide (Zheng et al., IEEE Transactions on Electron Devices, 2022). Measured with Sr alone, in other stacks: the most negative of five caps of unknown dose (Kirsch et al., Applied Physics Letters, 2008), whose shifts were 0.25 to 0.6 V in size (Sivasubramani et al., VLSI Symposium 2007).", "limits": "There is no silicon channel, gate metal or fixed charge, and the layer was put at the interface by hand. The potentials have no explicit long-range electrostatics. PET-MAD's energies favour large dipoles more than r²SCAN's do, so it probably exaggerates differences between layers. The slab's free faces can set its gap. The melt's height is fixed by an assumed volume for each oxide, which the added thickness mostly repeats.", "note": "This is one small glass. Its step scatters from glass to glass by 0.6 to 1.2 V, depending on the layer, so only the mean of many is a prediction. A state's shares are as the DFT code divides it among the atoms, and another division would give other shares.", "zero_of_the_shifts": "The blank only adds HfO₂ to HfO₂, which should shift nothing, yet its vacuum step lies 0.26 ± 0.05 V from that of the stack with no layer, for an unknown cause. So the zero of these shifts is unsure by about that much, and those from the blank were mostly more negative than the measured ones. This layer's mean shift is negative from the blank and positive from the stack with no layer, so the calculation doesn't show which way it moves a threshold.", "threshold_shift_of_all_cells_V": {"mean": -0.218, "standard_error": 0.081, "cells": 128, "mean_from_the_stack_with_no_layer": 0.046}, "r2SCAN": {"vacuum_step_hafnia_less_silica_eV": -0.603, "slab_gap_eV": 4.23, "highest_filled_state_shares": {"O": 0.94, "Si": 0.01, "Hf": 0.02, "Sr": 0.0, "Al": 0.03}, "lowest_empty_state_shares": {"O": 0.39, "Si": 0.0, "Hf": 0.6, "Sr": 0.0, "Al": 0.0}, "threshold_shift_V": -0.785, "largest_force_left_eV_per_angstrom": 0.117, "dopants": {"Al": {"effective_coordination_number": 4.03, "oxygen_bond_angstrom": 1.759, "share_of_its_oxygens_on_Si": 0.36, "share_of_its_oxygens_on_Hf": 0.55}, "Sr": {"effective_coordination_number": 5.66, "oxygen_bond_angstrom": 2.519, "share_of_its_oxygens_on_Si": 0.77, "share_of_its_oxygens_on_Hf": 0.31}}, "Si_O_Si_bridges": 41, "oxygens_on_one_Si": 14, "O_O_bonds": 0}, "structure_from_the_learned_potentials": {"cell_angstrom": [10.5, 10.5, 28.0], "elements": "O O O Si O O Si Si O O O O O O Si O O Si Si O O O Si O O Si Si Si Si O O O Si Si O O O O O O O O O Si O Si O O O O O O Si Si Si O Si O Si O Si O O Si O Si Si O O O O O O O Hf O O O Hf O O O Hf O O O O Hf Hf Hf O Hf Hf Hf O Hf Hf O Hf O Hf Hf O O O Hf Hf O O O O O Hf O O O Hf O O O Hf Hf O Hf O Hf Hf O O O O O O O O O Hf O O O O O O O O O Sr O O O Al Al Sr Al O Al Al Al O O O O O", "tags": "0010101110110011100001100000111101010111100011001100110001111111000011002121222112111212221121211121112122122111121222122221211111122211222212121111111111111111111", "positions_angstrom": [[1.993, 1.491, 8.711], [4.124, 2.274, 7.314], [1.868, 9.6, 11.743], [9.264, 4.665, 5.79], [8.567, 9.799, 10.367], [5.684, 2.677, 5.283], [4.647, 9.571, 9.378], [1.582, 2.963, 12.478], [7.839, 1.565, 9.643], [8.797, 4.752, 7.344], [6.744, 0.772, 11.844], [0.51, 5.693, 9.43], [2.145, 7.383, 7.774], [10.11, 0.345, 8.466], [5.161, 4.192, 9.872], [8.096, 4.21, 14.342], [1.083, 3.662, 11.036], [0.971, 0.713, 7.704], [4.201, 2.12, 5.708], [4.209, 0.537, 5.346], [8.827, 8.846, 5.8], [2.418, 1.674, 11.92], [8.582, 0.228, 9.014], [0.707, 1.694, 6.421], [6.186, 9.282, 5.779], [2.077, 8.446, 6.542], [9.853, 7.606, 6.109], [4.667, 9.713, 6.167], [4.089, 0.095, 14.868], [2.494, 6.962, 11.296], [5.696, 2.918, 10.751], [3.726, 3.623, 9.361], [0.854, 7.152, 8.739], [7.109, 2.138, 10.993], [7.365, 2.613, 7.414], [0.194, 2.62, 13.24], [4.688, 10.034, 7.756], [3.896, 0.07, 10.442], [7.861, 3.055, 12.032], [0.664, 8.2, 9.953], [3.785, 10.36, 13.258], [10.065, 7.369, 7.736], [2.804, 2.816, 5.135], [7.881, 3.848, 8.331], [6.164, 9.546, 9.929], [8.953, 0.175, 15.189], [1.689, 9.894, 7.146], [1.978, 3.761, 7.412], [9.111, 3.766, 9.502], [4.72, 5.597, 10.507], [3.549, 8.567, 5.866], [7.71, 10.076, 7.803], [3.033, 0.194, 11.853], [10.344, 4.498, 10.378], [2.926, 2.761, 8.281], [8.186, 3.61, 5.117], [1.425, 3.113, 6.027], [4.136, 8.048, 9.612], [7.11, 9.818, 11.208], [3.411, 9.738, 16.07], [4.093, 7.04, 10.937], [5.437, 10.224, 17.542], [5.716, 10.397, 14.951], [1.367, 8.116, 11.462], [9.304, 6.249, 5.373], [7.235, 2.443, 5.791], [7.643, 9.903, 6.192], [7.726, 0.898, 5.501], [6.505, 4.5, 8.934], [9.556, 5.156, 11.63], [0.268, 4.088, 5.456], [0.856, 7.983, 5.558], [8.446, 4.778, 22.831], [7.262, 8.268, 18.11], [1.902, 3.026, 22.455], [8.092, 9.995, 16.443], [8.444, 1.279, 22.826], [0.431, 10.027, 21.069], [9.817, 8.276, 21.356], [4.474, 1.427, 19.171], [3.846, 1.698, 15.071], [0.429, 3.028, 21.068], [6.338, 8.877, 16.223], [9.533, 6.509, 17.234], [1.193, 2.99, 16.084], [3.154, 10.034, 20.872], [6.896, 4.824, 19.045], [1.903, 10.027, 22.457], [1.903, 6.525, 22.45], [7.154, 6.526, 22.458], [9.708, 1.377, 19.232], [3.126, 2.978, 18.681], [4.569, 8.278, 21.353], [3.533, 9.951, 18.178], [3.197, 8.278, 22.823], [8.567, 9.894, 18.68], [8.135, 6.497, 18.688], [10.14, 4.854, 15.526], [7.15, 3.026, 22.455], [4.172, 4.754, 19.164], [8.088, 3.047, 18.792], [0.233, 4.692, 17.442], [0.754, 1.277, 22.883], [8.729, 6.93, 14.269], [3.197, 4.776, 22.821], [9.817, 1.277, 21.356], [0.418, 1.477, 17.587], [6.006, 8.28, 22.883], [5.679, 3.025, 21.065], [4.426, 8.366, 19.284], [7.34, 1.084, 18.971], [9.481, 4.753, 19.147], [9.78, 2.912, 14.928], [3.156, 6.528, 20.867], [7.262, 5.621, 16.684], [5.682, 6.528, 21.069], [4.564, 1.276, 21.355], [0.756, 4.779, 22.881], [1.59, 6.103, 17.831], [8.405, 10.027, 20.872], [7.152, 10.027, 22.455], [9.815, 4.777, 21.356], [8.447, 8.277, 22.829], [5.57, 4.818, 17.456], [0.756, 8.274, 22.882], [3.334, 6.76, 18.711], [0.464, 8.002, 17.371], [2.327, 1.086, 18.022], [0.587, 8.102, 15.485], [9.556, 8.124, 19.25], [6.343, 2.835, 17.434], [8.404, 6.527, 20.873], [0.431, 6.526, 21.061], [6.005, 4.776, 22.88], [9.322, 2.966, 17.191], [1.227, 3.316, 18.605], [4.568, 4.776, 21.351], [6.003, 1.276, 22.882], [3.15, 3.022, 20.868], [3.196, 1.278, 22.831], [3.754, 3.716, 16.793], [8.401, 3.03, 20.871], [2.193, 8.472, 18.267], [5.683, 10.028, 21.062], [0.199, 7.763, 12.487], [10.379, 9.954, 17.757], [8.775, 7.288, 10.936], [6.121, 7.629, 14.792], [4.659, 6.578, 17.269], [2.537, 3.653, 13.624], [5.878, 1.288, 18.109], [8.158, 4.69, 12.628], [6.167, 2.223, 13.997], [8.534, 5.674, 15.412], [8.209, 1.539, 14.726], [6.329, 7.358, 13.078], [10.013, 8.075, 14.105], [2.793, 3.089, 15.316], [10.318, 0.935, 15.705], [4.824, 7.611, 12.211], [9.246, 9.645, 14.042], [7.036, 5.948, 12.294], [7.26, 8.661, 12.257]]}, "structure_after_r2SCAN": {"cell_angstrom": [10.5, 10.5, 28.0], "elements": "O O O Si O O Si Si O O O O O O Si O O Si Si O O O Si O O Si Si Si Si O O O Si Si O O O O O O O O O Si O Si O O O O O O Si Si Si O Si O Si O Si O O Si O Si Si O O O O O O O Hf O O O Hf O O O Hf O O O O Hf Hf Hf O Hf Hf Hf O Hf Hf O Hf O Hf Hf O O O Hf Hf O O O O O Hf O O O Hf O O O Hf Hf O Hf O Hf Hf O O O O O O O O O Hf O O O O O O O O O Sr O O O Al Al Sr Al O Al Al Al O O O O O", "tags": "0010101110110011100001100000111101010111100011001100110001111111000011002121222112111212221121211121112122122111121222122221211111122211222212121111111111111111111", "positions_angstrom": [[1.993, 1.491, 8.711], [4.124, 2.274, 7.314], [1.894, 9.584, 11.724], [9.264, 4.665, 5.79], [8.603, 9.789, 10.354], [5.684, 2.677, 5.283], [4.712, 9.507, 9.324], [1.729, 2.955, 12.261], [7.852, 1.559, 9.63], [8.797, 4.752, 7.344], [6.776, 0.741, 11.842], [0.506, 5.703, 9.398], [2.145, 7.383, 7.774], [10.11, 0.345, 8.466], [5.172, 4.145, 9.864], [8.279, 4.252, 14.24], [1.186, 3.654, 10.841], [0.971, 0.713, 7.704], [4.201, 2.12, 5.708], [4.209, 0.537, 5.346], [8.827, 8.846, 5.8], [2.536, 1.644, 11.748], [8.589, 0.221, 9.01], [0.707, 1.694, 6.421], [6.186, 9.282, 5.779], [2.077, 8.446, 6.542], [9.853, 7.606, 6.109], [4.667, 9.713, 6.167], [4.276, 0.072, 14.676], [2.548, 6.964, 11.112], [5.677, 2.839, 10.699], [3.727, 3.626, 9.35], [0.854, 7.152, 8.739], [7.096, 2.093, 10.979], [7.365, 2.613, 7.414], [0.342, 2.596, 12.995], [4.688, 10.034, 7.756], [3.89, -0.03, 10.333], [7.836, 3.057, 11.978], [0.678, 8.248, 9.898], [3.901, 10.295, 13.104], [10.065, 7.369, 7.736], [2.804, 2.816, 5.135], [7.881, 3.848, 8.331], [6.211, 9.545, 9.909], [9.202, 0.191, 14.888], [1.689, 9.894, 7.146], [1.978, 3.761, 7.412], [9.137, 3.739, 9.464], [4.76, 5.538, 10.522], [3.549, 8.567, 5.866], [7.71, 10.076, 7.803], [3.094, 0.149, 11.752], [10.384, 4.47, 10.308], [2.926, 2.761, 8.281], [8.186, 3.61, 5.117], [1.425, 3.113, 6.027], [4.283, 7.95, 9.476], [7.148, 9.8, 11.193], [3.598, 9.757, 15.9], [4.155, 7.008, 10.833], [5.701, 10.189, 17.295], [5.904, 10.384, 14.749], [1.434, 8.107, 11.37], [9.304, 6.249, 5.373], [7.235, 2.443, 5.791], [7.643, 9.903, 6.192], [7.726, 0.898, 5.501], [6.513, 4.487, 8.936], [9.625, 5.106, 11.578], [0.268, 4.088, 5.456], [0.856, 7.983, 5.558], [8.757, 4.78, 22.503], [7.552, 8.269, 17.844], [2.212, 3.027, 22.127], [8.358, 9.969, 16.128], [8.754, 1.28, 22.499], [0.741, 10.028, 20.742], [10.127, 8.277, 21.028], [4.778, 1.447, 18.849], [4.021, 1.682, 14.836], [0.739, 3.029, 20.74], [6.587, 8.846, 15.989], [9.802, 6.506, 16.914], [1.429, 2.993, 15.805], [3.464, 10.035, 20.544], [7.161, 4.778, 18.775], [2.213, 10.028, 22.129], [2.213, 6.526, 22.123], [7.464, 6.527, 22.131], [9.983, 1.406, 18.92], [3.394, 2.98, 18.381], [4.879, 8.28, 21.025], [3.796, 9.96, 17.985], [3.507, 8.28, 22.495], [8.84, 9.898, 18.367], [8.408, 6.476, 18.392], [10.431, 4.887, 15.202], [7.46, 3.027, 22.128], [4.461, 4.75, 18.851], [8.372, 3.051, 18.485], [0.537, 4.71, 17.125], [1.064, 1.279, 22.555], [8.838, 7.059, 14.184], [3.507, 4.777, 22.493], [10.127, 1.278, 21.028], [0.695, 1.48, 17.288], [6.316, 8.281, 22.556], [5.989, 3.027, 20.737], [4.729, 8.344, 18.971], [7.621, 1.096, 18.62], [9.772, 4.769, 18.83], [9.98, 2.938, 14.694], [3.466, 6.529, 20.539], [7.538, 5.653, 16.493], [5.992, 6.529, 20.741], [4.874, 1.277, 21.028], [1.066, 4.78, 22.553], [1.885, 6.132, 17.464], [8.715, 10.028, 20.544], [7.462, 10.028, 22.127], [10.125, 4.778, 21.028], [8.757, 8.278, 22.501], [5.828, 4.814, 17.179], [1.066, 8.275, 22.554], [3.603, 6.762, 18.403], [0.74, 8.018, 17.125], [2.577, 1.098, 17.808], [0.81, 8.175, 15.245], [9.853, 8.11, 18.921], [6.608, 2.816, 17.036], [8.714, 6.528, 20.545], [0.742, 6.527, 20.734], [6.315, 4.778, 22.552], [9.597, 2.996, 16.89], [1.516, 3.352, 18.295], [4.878, 4.778, 21.023], [6.313, 1.277, 22.554], [3.46, 3.023, 20.54], [3.506, 1.279, 22.503], [4.008, 3.738, 16.472], [8.711, 3.031, 20.543], [2.447, 8.48, 18.07], [5.993, 10.029, 20.735], [0.304, 7.63, 12.368], [10.648, 9.974, 17.481], [8.85, 7.282, 10.906], [6.137, 7.568, 14.652], [4.947, 6.576, 16.995], [2.703, 3.677, 13.362], [6.156, 1.28, 17.765], [8.21, 4.67, 12.531], [6.361, 2.323, 14.094], [8.83, 5.734, 15.252], [8.435, 1.55, 14.476], [6.339, 7.324, 12.96], [10.176, 8.115, 13.938], [3.009, 3.101, 15.031], [10.563, 0.944, 15.417], [4.848, 7.617, 12.104], [9.49, 9.7, 13.704], [7.098, 5.929, 12.214], [7.303, 8.62, 12.209]]}, "run_times": ["melt and quench of 2 cells with the learned potential PET-MAD, 64 runs (163 atoms): 3,071 to 5,896 s each on 4 vCPUs (AMD EPYC, Intel Xeon).", "r²SCAN relaxation, 128 runs (163 atoms): 116 to 960 s each on 16 vCPUs (AMD EPYC, Intel Xeon).", "HSE06 single point, 4 runs (163 atoms): 497 to 855 s each on 16 vCPUs (AMD EPYC, Intel Xeon)."]}